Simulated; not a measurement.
{"formula": "AgCuF5", "space_group": "P-1", "property": "refractive index and optical absorption", "method": {"name": "r²SCAN by independent particles, moved to HSE06's gap, without excitons, local fields, phonons or spin–orbit coupling", "program": "dft", "known_error": "We have no test on magnets, and in our tests on 54 other crystals with direct gaps over 1.2 eV, it missed the refractive index measured below the gap by 3% on average."}, "notes": ["The onsets share the error of HSE06's gap. In our tests on 44 magnetic insulators of 3d metals, HSE06 missed the measured gap, mostly an edge of absorption, by 0.7 eV on average, and was usually too wide.", "The remaining notes are on the crystal's structure and ground state.", "r²SCAN can choose the wrong magnetic order, or give one to a crystal that really has none."], "caution": "Some of these results are doubtful; see the notes after them.", "values": {"refractive_index_at_long_wavelengths": 2.36, "electronic_permittivity": 5.56, "refractive_index_at_589_nm": 3.56, "refractive_index_at_589_nm_by_polarisation": {"nearly perpendicular to the bc plane": 2.14, "at 46° from c": 2.73, "at 42° from b": 5.1}, "birefringence_at_long_wavelengths": 1.036, "birefringence_at_589_nm": 2.959, "abbe_number": null, "onset_of_direct_absorption_at_1_per_μm_eV": 2.15, "onset_above_band_gap_eV": 0.1, "onset_of_direct_absorption_at_10_per_μm_eV": 2.24, "direct_absorption_at_589_nm_per_μm": 0, "efficiency_of_an_ideal_solar_cell_0.5_μm_thick_by_direct_absorption_percent": 18.3}, "structure": {"cell": {"a": 3.766, "b": 5.315, "c": 5.154, "alpha": 93.9, "beta": 108.16, "gamma": 106.84}, "sites": [["Ag", "1a", 0, 0, 0], ["Cu", "1g", 0, 0.5, 0.5], ["F", "1h", 0.5, 0.5, 0.5], ["F", "2i", 0.0571, 0.3182, 0.8036], ["F", "2i", 0.2409, 0.8298, 0.7485]], "relaxed_in": "r²SCAN", "starting_structure": "a calculated one, made by putting other elements into a structure from the Materials Project or the Crystallography Open Database and relaxing it with the learned potential PET-OMat"}, "ground_state": {"method": "r²SCAN", "program": "dft", "energy_above_hull_meV_per_atom": 0, "magnetic_order": "antiferromagnetic"}, "notes_on_the_results": {"notes": ["Every transition is moved up by 1.46 eV, which makes the least direct gap 2.15 eV, as in HSE06. The band gap in HSE06 is 2.05 eV, and without phonons nothing is absorbed between the two.", "The transition across r²SCAN's least direct gap is weak: its Kane energy 2|p|²/m is 0.35 eV, as a mean over polarisations. No transition at that point up to 3.0 eV higher has a mean Kane energy of 1 eV. But absorption is strong just above that gap, so the transition across the least direct gap doesn't describe the edge.", "Some polarisation reaches 1 per μm at 2.15 eV, and at 2.30 eV all of them do, a spread of 0.15 eV. The first polarisation lies at 30° from b and the last perpendicular to the bc plane, 83° apart.", "Up to 9 eV, the mean ε₂, smoothed by 0.1 eV, has peaks of 16 at 2.4 eV and 6.5 at 3.6 eV.", "The mean index doesn't rise from 656 nm to 486, where it is 3.00 and 2.04, so it has no Abbe number.", "Sunlight (AM1.5G) offers 13.5 mA/cm² above the band gap of 2.05 eV, of which a film 500 nm thick on a mirror, with no reflection at its front, absorbs 11.4 by direct transitions. With only the radiative loss of a perfect absorber with that gap, a film's efficiency would be 18.3%. That is as uncertain as the absorption near the edge.", "The shift exceeds the gap that it corrects, so the strength of the absorption near the edge is uncertain. Where that absorption is strong, the index is uncertain too, even at long wavelengths. In a magnet one shift for all transitions is crude, and those within an ion's own shell, which colour many such crystals, are missing.", "The remaining notes are on the crystal's structure and ground state.", "Without a U, the gap in r²SCAN of a compound with moments on an open d shell can be several times too narrow."]}, "run_times": {"this_property": ["HSE06 single point with band energies (14 atoms, 48 k-points, bands at 7 k-points, spin-polarised): 37 s on 16 vCPUs (AMD EPYC).", "r²SCAN single point with independent-particle optics (14 atoms, 245 k-points, 114 bands, k·p interpolation between the k-points, spin-polarised): 60 s on 16 vCPUs (AMD EPYC).", "r²SCAN single point with independent-particle optics (14 atoms, 245 k-points, 1 k-point for the optics, 19 empty bands, spin-polarised): 44 s on 16 vCPUs (AMD EPYC).", "Together these used 38 vCPU-minutes."]}}